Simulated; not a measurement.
{"material": "amorphous Ta₆₁Mg₃₉ oxide", "nominal_atomic_percent": {"Mg": 13.38, "O": 65.69, "Ta": 20.93}, "how_its_cells_were_made": "The learned potential PET-MAD-S 1.6 cooled 6 melts of about 97 atoms (starting temperature 3900 to 4400 K) at 86 to 97 K/ps, with its pressure corrected to DFT's, to 45% of their starting temperature, and then to 300 K in a few ps. VASP, in r²SCAN+rVV10 without spin, then relaxed each glass's atoms and volume at 0 K. Springs kept the hot anions from pairing. So fast a quench leaves more disorder than a real glass has, and the composition may really crystallise or unmix.", "cell": "Number 2 of 6. One cell's values scatter about the glass's.", "atoms_in_the_cell": {"Mg": 13, "O": 63, "Ta": 20}, "structure": {"method": "A learned potential's quench, last relaxed in r²SCAN+rVV10 by our DFT code.", "cubic_cell_side_angstrom": 10.733, "positions_angstrom": {"Mg": [[3.82, 0.54, 3.2], [2.13, 3.36, 6.41], [7.67, 6.06, 0.1], [1.15, 5.51, 8.4], [10.5, 8.0, 7.16], [2.28, 10.1, 9.42], [10.09, 1.15, 0.39], [8.91, 3.83, 3.23], [8.03, 2.34, 9.57], [7.04, 5.69, 4.62], [4.84, 1.59, 7.88], [9.84, 0.18, 8.43], [1.14, 9.45, 2.22]], "O": [[6.58, 2.88, 0.57], [6.74, 6.36, 6.69], [8.89, 9.36, 3.37], [0.49, 5.71, 10.57], [9.29, 2.32, 4.56], [8.99, 5.63, 3.96], [0.13, 0.23, 4.43], [4.06, 7.65, 5.51], [3.63, 4.31, 1.95], [1.78, 8.98, 4.26], [0.01, 7.66, 2.17], [8.88, 1.79, 7.7], [3.64, 10.37, 5.15], [2.23, 1.54, 2.75], [2.84, 3.62, 4.5], [7.64, 7.65, 4.36], [2.69, 5.59, 7.01], [8.67, 2.06, 2.09], [8.73, 7.27, 7.6], [10.49, 7.62, 5.24], [5.05, 5.09, 8.36], [8.5, 0.49, 10.18], [4.84, 2.11, 3.5], [4.87, 7.77, 7.8], [6.3, 9.09, 6.03], [2.48, 9.53, 7.42], [1.5, 3.09, 0.67], [4.0, 2.84, 6.63], [1.52, 3.55, 8.32], [0.76, 0.89, 9.68], [6.24, 2.57, 8.77], [3.24, 9.63, 2.25], [8.19, 0.13, 5.36], [6.85, 7.78, 9.52], [10.47, 0.12, 1.93], [7.9, 4.01, 6.18], [6.83, 9.5, 0.8], [3.78, 3.38, 10.1], [5.39, 9.18, 3.45], [5.22, 10.48, 7.77], [5.16, 0.73, 1.58], [4.09, 9.79, 10.16], [1.61, 1.46, 6.27], [7.23, 0.42, 3.15], [5.97, 6.06, 3.02], [4.69, 7.67, 1.04], [10.05, 9.33, 9.73], [5.81, 5.39, 0.35], [6.21, 1.95, 5.92], [3.2, 1.18, 8.92], [9.79, 2.98, 10.35], [1.51, 8.92, 0.29], [7.81, 4.79, 9.2], [6.84, 3.45, 3.58], [8.91, 7.61, 0.22], [10.73, 9.95, 6.98], [7.94, 9.66, 8.21], [3.18, 6.78, 2.97], [8.85, 4.94, 1.33], [0.32, 3.97, 2.67], [5.14, 5.03, 5.33], [10.21, 5.14, 7.45], [0.76, 7.4, 8.76]], "Ta": [[4.93, 3.16, 5.06], [2.18, 3.33, 2.72], [4.46, 6.05, 6.87], [4.67, 5.97, 1.85], [5.49, 3.91, 9.83], [9.59, 7.4, 3.71], [7.08, 9.46, 4.32], [8.12, 1.99, 6.03], [1.34, 10.49, 5.79], [10.46, 4.27, 0.77], [6.54, 2.04, 2.26], [8.41, 5.29, 7.5], [2.01, 2.38, 9.63], [9.33, 0.6, 3.37], [4.9, 9.59, 0.99], [6.94, 8.1, 7.67], [0.16, 7.77, 10.54], [4.23, 9.4, 6.75], [8.1, 9.28, 10.16], [3.49, 8.38, 3.82]]}}, "density": {"method": "The volume that VASP's r²SCAN+rVV10 gave after the learned potential's quench.", "known_error": "It was 4% from the measured density (root mean square) in 45 oxide glasses and dense films.", "g_per_cm3": 6.64}, "thermal_conductivity": {"method": "Calculated by the harmonic theory of Allen and Feldman, in r²SCAN+rVV10 without spin, by our plane-wave PAW DFT code. That relaxed the cell's atoms again at its volume, to 0.003 eV/Å, and found its force constants by perturbation theory, at 500 eV and Γ. They were interpolated to 4×4×4 wavevectors, with the long-ranged forces of the Born charges. A mode's diffusivity sums its couplings to the others by the heat flux, and we gave that sum's delta function a Gaussian's standard deviation of 1.2 meV, which is four spacings of the lower half of the modes. The modes have Bose–Einstein statistics, and the structure is frozen at every temperature. Anharmonicity, the long free paths of sound waves, any electrons' heat and a film's interfaces are left out.", "known_error": "It usually reads low, and it failed its check on films. For about 55 bulk oxide glasses at room temperature, it gave a median 0.8 of the measured value, and 0.65 to 1.1 for eight in ten. About a quarter of those were measured as diffusivities, which we multiplied by our own heat capacities. For 19 oxide and nitride films the median was 0.8 too, but that range was 0.5 to 1.6, and it predicted the changes between one laboratory's films no better than assuming none. In–Zn and In–Ga–Zn oxides read 0.45 to 0.75, and no oxide of Hf or Zr could be checked. Other temperatures are nearly unchecked, and the cold values can be much lower still, as Si₃N₄'s was at 100 K.", "at_300_k_w_per_m_k": 0.775, "along_x_y_and_z_at_300_k_w_per_m_k": [0.74, 0.852, 0.734], "by_temperature_w_per_m_k": {"100 K": 0.391, "150 K": 0.54, "200 K": 0.646, "250 K": 0.721, "300 K": 0.775, "400 K": 0.845, "500 K": 0.885, "600 K": 0.909}}, "dielectric_response": {"method": "Perturbation theory in r²SCAN+rVV10 by our DFT code, on a shifted 2×2×2 mesh, with the ions' part from the harmonic modes at Γ. One soft mode can dominate that part in a cell.", "known_error": "These weren't themselves checked against measurements. In 356 oxide cells both constants were a median 2% above those of a method in VASP, whose static constant erred by about 25% against measured oxides. That one was 1.6 to 1.8 times too high for five of nine films with much La or Zr, and only 0.4 to 0.6 of the four highest measured constants, those of Nb₂O₅, SrTa₂O₆, LaLuO₃ and a bismuth borate.", "electronic_dielectric_constant": 3.74, "static_dielectric_constant": 15.0, "mean_born_charges_e": {"Mg": 2.32, "O": -2.16, "Ta": 5.3}}, "run_times": ["r²SCAN+rVV10 relaxation, perturbation theory with a field and Allen–Feldman sums in our DFT code (96 atoms): 416 s on 16 vCPUs (AMD EPYC)."]}